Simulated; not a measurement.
{"formula": "HgOsBr6", "space_group": "C2/c", "property": "Mössbauer parameters", "of": {"nucleus": "189Os"}, "method": {"name": "r²SCAN+rVV10", "program": "dft", "known_error": "These runs use the DFT code's usual PAW data, as the ground state did."}, "notes": ["The parameters are for atoms at rest. Velocities are for the γ ray of 36.2 keV. The coupling is eQVzz, for the ground level's tabulated quadrupole moment Q of +860 mb (Stone, IAEA, INDC(NDS)-0833, 2021).", "The hyperfine field rests on the calculated magnetic order, leaves out its orbital and dipolar parts, which can be as large, and isn't given as a value. It has hardly been tested at this nucleus, and may be several times off.", "The isomer shift is against a source of ¹⁸⁹Ir, from the density at the nucleus by a straight line that is fitted to the measured shifts of 5 sites. So few sites, none of them in an alloy, make the known error itself unsure, and three of them are complex ions, which we calculated in salts of our own choice. We haven't compared this nucleus's calculated couplings with measured ones.", "Spin–orbit coupling is left out, which can move the gradients at and beside Hg and Os. In our tests it moved some heavy elements' by next to nothing, and Bi's in Bi₂Se₃ by over half.", "The gradients are those of the magnetic state, whose order, uneven filling of the orbitals or slight distortion can give a site a gradient or an asymmetry that the structure's symmetry forbids.", "The gradient at Os depends on how its open d shell is filled, which spin–orbit coupling, left out here, can change. In our tests on four salts of Fe with nearly degenerate d orbitals, the splittings were mostly 1.6 to 3 times too large.", "The remaining notes are on the crystal's structure and ground state.", "Without a U, the gap in r²SCAN+rVV10 of a compound with moments on an open d shell can be several times too narrow.", "With spin–orbit coupling a gap in r²SCAN+rVV10 is usually too narrow, so it needn't be nearer the real one than the gap without.", "The magnetic orders were compared without spin–orbit coupling, which is strong on Os, and can change which is lowest.", "r²SCAN+rVV10 can choose the wrong magnetic order, or give one to a crystal that really has none."], "caution": "The crystal's structure or ground state is in some doubt; see the notes after the results.", "values": {"sites": {"Os": {"isomer_shift_mm_per_s": 0.92, "quadrupole_coupling_mm_per_s": 6.25, "Vzz_1e21_V_per_m2": 8.77, "asymmetry": 0.56, "Vzz_axis": "towards a neighbouring Br", "contact_hyperfine_field_T": null}}}, "structure": {"cell": {"a": 8.104, "b": 10.446, "c": 11.683, "beta": 100.17}, "sites": [["Hg", "4e", 0, 0.223, 0.25], ["Os", "4c", 0.25, 0.25, 0], ["Br", "8f", 0.0289, 0.3291, 0.464], ["Br", "8f", 0.1136, 0.0672, 0.8972], ["Br", "8f", 0.2189, 0.3713, 0.8126]], "relaxed_in": "r²SCAN+rVV10", "starting_structure": "a calculated one from the Alexandria database"}, "ground_state": {"method": "r²SCAN+rVV10", "program": "dft", "energy_above_hull_meV_per_atom": 26, "magnetic_order": "antiferromagnetic"}, "notes_on_the_results": {"notes": ["At Os the calculation gives a contact hyperfine field of size 38.8 T.", "By Löwdin's projections in the DFT code, Os's d orbitals hold 6.56 electrons, and dxy + dx²−y² − (dxz + dyz)/2 − dz² is +0.42, with z along the axis of Vzz. These counts move charge from anions to cations, so they compare only between sites with like neighbours, and to about 0.03 electron. A positive imbalance makes Vzz more positive, but uneven p orbitals, which aren't counted, often outweigh it.", "The remaining notes are on the crystal's structure and ground state.", "The ground state's band edges weren't searched for again with spin–orbit coupling, so its gap with that may be too wide.", "By the formula's charges, its Os has four 5d electrons, and in an octahedron spin–orbit coupling usually leaves such an ion with no moment (J = 0). So the real crystal may well have no moments on Os, and no order of them. In our tests K₂OsBr₆ and Ba₂YIrO₆ kept their moments even with the coupling, though both are really non-magnetic (Warzanowski et al., doi:10.1103/PhysRevB.108.125120, 2023; and Hammerath et al., arXiv:1707.06027, 2017)."]}, "run_times": {"this_property": ["r²SCAN+rVV10 single point with electric field gradients (32 atoms, 40 k-points, spin-polarised): 32 s on 16 vCPUs (Intel Xeon).", "r²SCAN+rVV10 single point (32 atoms, 40 k-points, spin-polarised): 60 s on 16 vCPUs (AMD EPYC).", "Together these used 25 vCPU-minutes."]}}